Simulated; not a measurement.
{"formula": "ZnIn2SnCl6", "space_group": "P1", "property": "orbital make-up of the electronic states", "method": {"name": "r²SCAN+rVV10, with Löwdin's projections of the states", "program": "our DFT code", "known_error": "In our tests on 61 crystals, our DFT code and VASP agreed within 0.05 eV on a centre and 1 point on a share nine times in ten, but another choice of orbitals often changes a share by 10 to 60% of itself, and typically moves a centre by 0.1 eV, or by 0.3 for an early metal's d and 0.7 for a metal's p."}, "notes": ["Our DFT code projects the states on free atoms' orbitals, made orthogonal by Löwdin's method, and our own script averages over energy, so counts and shares are approximate.", "A shell's centre is the mean energy of the middle 80% of its filled states, over all its element's atoms, and its marks are the means around their 10% and 90% points. Its count includes its share of the bonds, so a formally empty shell has one too.", "In our tests against measurement (in arXiv:1505.05245 and arXiv:2007.11150), r²SCAN put the d states of Zn and Cd 1.6 to 3.2 eV too high.", "Energies are from the valence-band top, and states are counted down to −17 eV. A shell may have gaps between its marks, so its centre is a mean and needn't be a level. Weight in a distant band can pull a mark far out, and the centre too.", "The shares of the highest filled and the lowest empty state are means over any states that are degenerate with them. Those within 0.3 eV can differ, since a flatter band nearby can outweigh that state.", "The rest of the states lies in shells that aren't named, such as most elements' outer s, or in no orbital, as between the atoms. Most metals' empty p shells aren't projected on, so their neighbours' counts and shares take in part of that weight.", "These states are calculated without spin–orbit coupling, which would split In 5p and Sn 5p.", "The remaining notes are on the crystal's structure and ground state.", "The gap of a halide in r²SCAN+rVV10 is typically 25 to 35% too narrow, by our tests."], "caution": "The crystal's structure or ground state is in some doubt; see the notes after the results.", "values": {"filled_shells": {"Zn 3d": {"electrons_per_atom": 10.0, "centre_eV": -6.42, "lower_mark_eV": -6.6, "upper_mark_eV": -5.0}, "In 5s": {"electrons_per_atom": 1.8, "centre_eV": -2.24, "lower_mark_eV": -5.1, "upper_mark_eV": -0.2}, "In 5p": {"electrons_per_atom": 0.9, "centre_eV": null, "lower_mark_eV": null, "upper_mark_eV": -1.2}, "Sn 5s": {"electrons_per_atom": 1.8, "centre_eV": -5.15, "lower_mark_eV": -8.6, "upper_mark_eV": -0.5}, "Sn 5p": {"electrons_per_atom": 1.5, "centre_eV": null, "lower_mark_eV": null, "upper_mark_eV": -1.1}, "Cl 3p": {"electrons_per_atom": 5.5, "centre_eV": -2.92, "lower_mark_eV": -5.1, "upper_mark_eV": -1.6}}, "shares_within_0.3_eV_of_the_valence_band_top_percent": {"In 5s": 41, "Cl 3p": 37, "Sn 5s": 12, "Sn 5p": 4, "In 5p": 3, "the rest": 2}, "shares_within_0.3_eV_of_the_conduction_band_bottom_percent": {"Sn 5p": 46, "In 5p": 26, "Cl 3p": 13, "In 5s": 5, "Sn 5s": 1, "the rest": 10}, "shares_of_the_highest_filled_state_percent": {"Cl 3p": 37, "In 5s": 34, "Sn 5s": 18, "Sn 5p": 7, "In 5p": 2, "the rest": 2}, "shares_of_the_lowest_empty_state_percent": {"Sn 5p": 45, "In 5p": 30, "Cl 3p": 11, "In 5s": 3, "the rest": 12}}, "structure": {"cell": {"a": 6.398, "b": 8.257, "c": 7.109, "alpha": 54.06, "beta": 68.64, "gamma": 75.66}, "sites": [["Zn", "1a", 0, 0, 0], ["In", "1a", 0.2829, 0.2296, 0.2118], ["In", "1a", 0.7211, 0.7794, 0.78], ["Sn", "1a", 0.4403, 0.5126, 0.387], ["Cl", "1a", 0.1096, 0.3202, 0.802], ["Cl", "1a", 0.0912, 0.8542, 0.3519], ["Cl", "1a", 0.1971, 0.8543, 0.8009], ["Cl", "1a", 0.7014, 0.1981, 0.4279], ["Cl", "1a", 0.6056, 0.5278, 0.6399], ["Cl", "1a", 0.6303, 0.9917, 0.0719]], "relaxed_in": "r²SCAN+rVV10", "starting_structure": "a calculated one from the Alexandria database"}, "ground_state": {"method": "r²SCAN+rVV10", "program": "our DFT code", "energy_above_hull_meV_per_atom": 58, "magnetic_order": "none"}, "notes_on_the_results": {"notes": ["Part of In 5p lies far down, among the s bands, which pull its lower mark down to −15.4 eV, and can pull its centre too, which comes out at −5.31 eV, so neither is given as a value.", "Part of Sn 5p lies far down, among the s bands, which pull its lower mark down to −15.1 eV, and can pull its centre too, which comes out at −4.59 eV, so neither is given as a value.", "The remaining notes are on the crystal's structure and ground state.", "The crystal's relaxation moved far from the starting structure."]}, "run_times": {"this_property": ["Our DFT code, r²SCAN+rVV10 single point with density of states (10 atoms, 80 k-points, 810-point k-mesh for the density of states): 2.0 min on 16 vCPUs (Intel Xeon)."]}}